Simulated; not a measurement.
{"material": "amorphous B₁O₁.₀₉N₀.₂₇ on GaN", "family": "amorphous insulators on GaN and silicon carbide", "design": {"channel": "GaN", "host": "B", "guest": null, "share": 0.2, "nitrogen": 0.2}, "what": "one cell of amorphous B₁O₁.₀₉N₀.₂₇", "formula": "B58N16O63", "method": "Quenched from the melt with the learned potential PET-MAD, which also gave the vibrations, and relaxed with its cell in r²SCAN (our DFT code). The gap with vibrations is from one snapshot, so its difference from the gap at rest is noisy. A gap is at Γ. It passes over one filled level for every 20 anions, and up to as many empty ones that are spread over fewer than ten atoms. The optical permittivity is from r²SCAN in VASP.", "check_against_measurements": {"summary": "Barriers for holes were compared with 18 photoemission values from three groups, mostly of simple oxides on GaN. A change of insulator within one group's values was 0.63 eV off, against 1.03 eV for predicting no change, but among the metal oxides alone it was hardly better than predicting no change. Barriers for electrons failed the same check (1.6 eV off, no better than no change), and oxynitrides, the interface's own dipole and the other properties are unchecked.", "properties": {"barrier for holes": {"bar": "missed, with an error in a change of 0.63 eV, where 0.5 was allowed and predicting no change gives 1.03", "least_change_taken_as_resolved": "0.65 eV"}}, "failed": {"barrier for electrons": "an error in a change of 1.63 eV, against a bar of 0.50 and 1.60 for predicting no change"}}, "known_limit": "Against 12 measured cases on GaN and SiC, ten of this method's conduction edges were within about 0.8 eV, as often high as low. MgO's was about 3 eV too low, and that of an oxide of Al and Ti 1.5 eV too high. So a change in the barrier for electrons between insulators was no better than predicting none.", "caveats": ["By our own rule, a cell is partly crystallised if its cations' strongest Bragg peak is over half a perfect crystal's. Glassy ones have 0.15 to 0.4 of it, and some lie between.", "The hybrid's gaps of these glasses can miss those of real films by about 2 eV either way. Silica's is 9.9 eV against a measured 8.9 (Afanas'ev and Stesmans, 2000), and MgO's barriers on GaN are 2.3 eV for holes and 0.1 for electrons, against a measured 1.2 and 2.8 (Supardan and colleagues, 2019)."], "quench_ps": 13.8, "partly_crystallised": false, "density_g_cm3": 1.688, "optical_permittivity_zz": 2.236, "gap_ev": {"r2scan": 4.611, "hse06": 5.593, "dielectric_dependent_pbe0": 8.406, "dielectric_dependent_pbe0_with_vibrations": 8.178}, "cations": {"B": {"anions_around": 2.983, "median_bond_angstrom": 1.379}}, "largest_force_left_ev_angstrom": 0.121, "structure_from_learned_potential": {"lattice_angstrom": [[12.204, 0.0, 0.0], [0.0, 12.204, 0.0], [0.0, 0.0, 12.204]], "sites_fractional": [["O", 0.4459, 0.0288, 0.6778], ["B", 0.7523, 0.7615, 0.831], ["O", 0.0229, 0.757, 0.1297], ["O", 0.0945, 0.7796, 0.5917], ["B", 0.5958, 0.8479, 0.8993], ["B", 0.0998, 0.6931, 0.6648], ["B", 0.5735, 0.1212, 0.0562], ["B", 0.6149, 0.0239, 0.2289], ["B", 0.5011, 0.02, 0.9044], ["O", 0.858, 0.8592, 0.2999], ["N", 0.2017, 0.8858, 0.4596], ["O", 0.7701, 0.4546, 0.3336], ["O", 0.7089, 0.9695, 0.2489], ["B", 0.4424, 0.7077, 0.1682], ["O", 0.2067, 0.1676, 0.2848], ["O", 0.5493, 0.7743, 0.966], ["N", 0.4527, 0.1169, 0.8519], ["O", 0.317, 0.3952, 0.4505], ["B", 0.0029, 0.4854, 0.4722], ["O", 0.8634, 0.7528, 0.8321], ["O", 0.8596, 0.0541, 0.9744], ["B", 0.8712, 0.03, 0.8696], ["B", 0.6775, 0.6601, 0.672], ["O", 0.5249, 0.0301, 0.0148], ["B", 0.0311, 0.6196, 0.327], ["O", 0.5305, 0.9294, 0.8519], ["O", 0.7055, 0.6241, 0.2703], ["O", 0.3238, 0.1759, 0.7054], ["O", 0.2116, 0.2971, 0.8076], ["B", 0.2076, 0.4176, 0.2038], ["O", 0.7067, 0.8518, 0.8836], ["O", 0.9479, 0.0334, 0.1475], ["B", 0.8605, 0.1852, 0.5324], ["B", 0.6699, 0.2931, 0.9722], ["O", 0.0634, 0.554, 0.4113], ["B", 0.9215, 0.3638, 0.8142], ["B", 0.7463, 0.5638, 0.3559], ["O", 0.5544, 0.7007, 0.178], ["B", 0.5971, 0.6453, 0.2651], ["O", 0.0461, 0.8197, 0.3509], ["O", 0.0181, 0.6817, 0.7392], ["O", 0.1082, 0.376, 0.9513], ["B", 0.0901, 0.6678, 0.1417], ["O", 0.6694, 0.3402, 0.6502], ["O", 0.4421, 0.4922, 0.5639], ["B", 0.417, 0.6246, 0.3392], ["O", 0.2712, 0.2107, 0.4614], ["O", 0.7547, 0.6077, 0.4567], ["B", 0.2883, 0.605, 0.6872], ["B", 0.123, 0.231, 0.2554], ["N", 0.8908, 0.0179, 0.7689], ["N", 0.9555, 0.3774, 0.0988], ["O", 0.2738, 0.8292, 0.6389], ["O", 0.5151, 0.9952, 0.2706], ["N", 0.6699, 0.353, 0.854], ["B", 0.7057, 0.3648, 0.3485], ["O", 0.1497, 0.6298, 0.0552], ["B", 0.1369, 0.6766, 0.9509], ["O", 0.823, 0.1225, 0.6169], ["B", 0.9278, 0.137, 0.1861], ["O", 0.3249, 0.5155, 0.965], ["B", 0.3757, 0.7782, 0.6286], ["O", 0.5792, 0.6004, 0.6436], ["B", 0.0053, 0.3911, 0.9906], ["B", 0.691, 0.8066, 0.5107], ["O", 0.3134, 0.5379, 0.7733], ["B", 0.403, 0.1081, 0.7407], ["N", 0.0122, 0.2111, 0.2194], ["O", 0.6195, 0.1155, 0.156], ["B", 0.2795, 0.3103, 0.5117], ["O", 0.6913, 0.2962, 0.2605], ["N", 0.3814, 0.6632, 0.6364], ["O", 0.969, 0.9982, 0.5842], ["B", 0.7509, 0.8927, 0.3252], ["B", 0.5625, 0.3572, 0.8325], ["O", 0.5281, 0.6027, 0.3445], ["N", 0.5758, 0.2204, 0.9836], ["B", 0.1903, 0.8305, 0.5635], ["B", 0.1173, 0.3438, 0.8409], ["N", 0.8261, 0.2973, 0.524], ["B", 0.9119, 0.987, 0.0533], ["N", 0.6971, 0.8601, 0.4195], ["B", 0.7312, 0.3464, 0.7448], ["O", 0.0262, 0.3491, 0.775], ["B", 0.0158, 0.3237, 0.1823], ["O", 0.8399, 0.3452, 0.7409], ["B", 0.475, 0.5901, 0.6168], ["B", 0.8937, 0.0418, 0.6575], ["B", 0.7126, 0.33, 0.543], ["N", 0.1237, 0.3516, 0.2313], ["O", 0.6815, 0.6901, 0.7852], ["O", 0.4613, 0.8483, 0.6108], ["N", 0.9056, 0.3924, 0.9259], ["B", 0.4158, 0.0328, 0.3038], ["O", 0.8244, 0.1781, 0.1864], ["O", 0.0988, 0.6139, 0.2379], ["O", 0.0495, 0.0043, 0.4051], ["O", 0.6846, 0.7658, 0.6063], ["O", 0.9299, 0.884, 0.0192], ["O", 0.6524, 0.3476, 0.45], ["B", 0.7498, 0.2581, 0.1724], ["B", 0.3713, 0.4895, 0.4786], ["O", 0.2456, 0.3271, 0.6177], ["B", 0.8094, 0.5675, 0.5482], ["B", 0.9089, 0.3784, 0.5173], ["O", 0.9324, 0.6754, 0.324], ["B", 0.424, 0.9544, 0.5977], ["B", 0.4926, 0.2139, 0.8966], ["O", 0.3312, 0.9587, 0.3222], ["B", 0.9707, 0.727, 0.8298], ["O", 0.0166, 0.3705, 0.4761], ["B", 0.8559, 0.3581, 0.0298], ["N", 0.9021, 0.4953, 0.5327], ["O", 0.7735, 0.5919, 0.6478], ["N", 0.0347, 0.7371, 0.9313], ["O", 0.2169, 0.6654, 0.8791], ["O", 0.3484, 0.5775, 0.4116], ["O", 0.3942, 0.1416, 0.3233], ["O", 0.466, 0.3182, 0.8412], ["N", 0.2942, 0.4691, 0.1674], ["O", 0.3765, 0.6904, 0.2577], ["B", 0.451, 0.7208, 0.9691], ["B", 0.0972, 0.9025, 0.4022], ["B", 0.3004, 0.5038, 0.064], ["O", 0.1815, 0.6172, 0.6542], ["B", 0.9851, 0.0471, 0.4839], ["B", 0.2593, 0.2672, 0.71], ["O", 0.3716, 0.986, 0.5052], ["B", 0.994, 0.793, 0.0269], ["O", 0.9361, 0.1456, 0.4604], ["N", 0.7507, 0.3104, 0.0559], ["O", 0.3947, 0.7191, 0.0684], ["O", 0.4127, 0.6686, 0.8811], ["B", 0.3173, 0.5995, 0.8735], ["B", 0.2929, 0.1768, 0.3574], ["B", 0.3018, 0.9406, 0.4293], ["B", 0.9396, 0.7888, 0.3227]]}, "structure_after_r2scan": {"lattice_angstrom": [[12.077, 0.246, 0.736], [0.246, 13.31, -0.296], [0.736, -0.296, 11.431]], "sites_fractional": [["O", 0.4839, 0.9911, 0.6926], ["B", 0.7005, 0.7398, 0.8314], ["O", 0.9911, 0.7647, 0.1562], ["O", 0.0956, 0.8282, 0.6084], ["B", 0.5106, 0.8273, 0.898], ["B", 0.0777, 0.7446, 0.6745], ["B", 0.6092, 0.1204, 0.0579], ["B", 0.654, 0.0405, 0.2378], ["B", 0.5025, 0.0156, 0.9381], ["O", 0.8923, 0.9243, 0.3474], ["N", 0.23, 0.91, 0.4719], ["O", 0.6928, 0.4414, 0.2811], ["O", 0.7491, 0.0008, 0.2669], ["B", 0.379, 0.6912, 0.1552], ["O", 0.2402, 0.1625, 0.2622], ["O", 0.4391, 0.7512, 0.8918], ["N", 0.4884, 0.0984, 0.8624], ["O", 0.3398, 0.3824, 0.4493], ["B", 0.9964, 0.524, 0.4689], ["O", 0.8054, 0.7462, 0.8661], ["O", 0.8518, 0.0382, 0.9938], ["B", 0.8493, 0.0383, 0.8806], ["B", 0.6691, 0.6541, 0.6368], ["O", 0.5548, 0.0356, 0.0369], ["B", 0.0106, 0.6768, 0.3883], ["O", 0.4631, 0.9236, 0.9204], ["O", 0.6555, 0.5974, 0.2023], ["O", 0.3781, 0.1461, 0.7007], ["O", 0.2529, 0.26, 0.8228], ["B", 0.2025, 0.3949, 0.205], ["O", 0.6238, 0.8155, 0.881], ["O", 0.9817, 0.0256, 0.1321], ["B", 0.9074, 0.228, 0.5437], ["B", 0.7062, 0.2714, 0.9727], ["O", 0.0344, 0.6173, 0.4784], ["B", 0.9716, 0.3677, 0.8231], ["B", 0.6928, 0.5449, 0.2926], ["O", 0.493, 0.6705, 0.1329], ["B", 0.5444, 0.618, 0.2125], ["O", 0.0781, 0.8643, 0.3613], ["O", 0.9739, 0.739, 0.7366], ["O", 0.134, 0.3442, 0.9753], ["B", 0.0423, 0.6732, 0.1715], ["O", 0.7115, 0.3549, 0.6755], ["O", 0.4383, 0.5053, 0.5476], ["B", 0.3676, 0.6019, 0.3293], ["O", 0.29, 0.2152, 0.4488], ["O", 0.7276, 0.5963, 0.3838], ["B", 0.2636, 0.6323, 0.6746], ["B", 0.146, 0.2133, 0.2494], ["N", 0.8458, 0.0501, 0.7721], ["N", 0.9619, 0.3505, 0.1297], ["O", 0.2795, 0.8421, 0.6539], ["O", 0.5537, 0.0045, 0.2744], ["N", 0.721, 0.325, 0.8614], ["B", 0.6944, 0.3587, 0.3448], ["O", 0.0765, 0.6091, 0.0771], ["B", 0.0545, 0.6299, 0.9637], ["O", 0.8456, 0.1776, 0.6297], ["B", 0.9576, 0.1217, 0.1811], ["O", 0.2884, 0.5078, 0.9392], ["B", 0.3748, 0.7794, 0.6255], ["O", 0.5658, 0.6196, 0.6056], ["B", 0.0251, 0.3668, 0.0166], ["B", 0.7, 0.8161, 0.5055], ["O", 0.2753, 0.55, 0.7401], ["B", 0.4458, 0.0797, 0.7484], ["N", 0.0392, 0.1884, 0.2177], ["O", 0.6613, 0.1245, 0.1595], ["B", 0.3176, 0.2994, 0.5105], ["O", 0.7111, 0.2662, 0.2913], ["N", 0.3661, 0.6736, 0.6186], ["O", 0.9732, 0.0375, 0.5886], ["B", 0.7764, 0.932, 0.3516], ["B", 0.649, 0.3052, 0.7744], ["O", 0.4811, 0.5806, 0.308], ["N", 0.6185, 0.1986, 0.9741], ["B", 0.202, 0.8582, 0.5787], ["B", 0.158, 0.3169, 0.8556], ["N", 0.8627, 0.3226, 0.5125], ["B", 0.9182, 0.9778, 0.0593], ["N", 0.7005, 0.8852, 0.4284], ["B", 0.7932, 0.3616, 0.7671], ["O", 0.0796, 0.3375, 0.7814], ["B", 0.0266, 0.2947, 0.2009], ["O", 0.8981, 0.3837, 0.7408], ["B", 0.4619, 0.6015, 0.5927], ["B", 0.8878, 0.0855, 0.6641], ["B", 0.7458, 0.3474, 0.5454], ["N", 0.1315, 0.3255, 0.2456], ["O", 0.6723, 0.6642, 0.7613], ["O", 0.4715, 0.8294, 0.605], ["N", 0.9354, 0.3762, 0.9456], ["B", 0.4484, 0.0445, 0.2972], ["O", 0.8544, 0.1631, 0.1904], ["O", 0.0586, 0.6422, 0.2792], ["O", 0.1005, 0.0364, 0.4136], ["O", 0.6954, 0.7551, 0.5871], ["O", 0.9177, 0.8794, 0.0311], ["O", 0.6734, 0.3667, 0.4707], ["B", 0.7621, 0.2232, 0.1815], ["B", 0.3636, 0.4808, 0.4749], ["O", 0.3148, 0.2998, 0.6294], ["B", 0.7876, 0.5604, 0.4696], ["B", 0.9276, 0.4058, 0.4764], ["O", 0.9357, 0.757, 0.4062], ["B", 0.4542, 0.932, 0.6021], ["B", 0.5538, 0.1828, 0.8758], ["O", 0.3595, 0.9842, 0.3251], ["B", 0.9179, 0.7307, 0.8455], ["O", 0.0377, 0.4283, 0.4934], ["B", 0.8735, 0.3356, 0.0512], ["N", 0.8888, 0.4979, 0.4324], ["O", 0.7603, 0.583, 0.584], ["N", 0.9755, 0.7119, 0.9508], ["O", 0.1103, 0.5696, 0.8765], ["O", 0.3087, 0.5511, 0.4135], ["O", 0.4268, 0.1459, 0.2969], ["O", 0.5624, 0.2478, 0.7803], ["N", 0.2715, 0.4573, 0.1545], ["O", 0.3206, 0.6698, 0.2619], ["B", 0.3415, 0.7194, 0.9487], ["B", 0.1344, 0.936, 0.4114], ["B", 0.2744, 0.4851, 0.0444], ["O", 0.158, 0.6716, 0.6725], ["B", 0.0269, 0.0857, 0.4957], ["B", 0.3156, 0.2343, 0.7162], ["O", 0.4117, 0.9752, 0.5119], ["B", 0.9602, 0.7849, 0.0477], ["O", 0.0046, 0.1871, 0.4849], ["N", 0.7726, 0.2823, 0.0676], ["O", 0.3209, 0.7256, 0.0713], ["O", 0.2613, 0.6809, 0.8905], ["B", 0.2298, 0.5793, 0.8572], ["B", 0.3183, 0.1774, 0.3369], ["B", 0.3348, 0.9537, 0.4379], ["B", 0.9647, 0.8502, 0.3689]]}, "run_times": ["r²SCAN and HSE06 on the channel's crystal in our DFT code (4 atoms): 11 s on 16 vCPUs (Intel Xeon).", "melt, quench and vibrations of the glass with PET-MAD, 6 runs (137 atoms): 1,628 to 3,449 s each on 4 vCPUs (AMD EPYC, Intel Xeon).", "r²SCAN relaxation of the glass in our DFT code, 6 runs (137 atoms): 357 to 791 s each on 16 vCPUs (AMD EPYC, Intel Xeon).", "levels of the glass in our DFT code, once with HSE06 and twice with dielectric-dependent PBE0, 6 runs (137 atoms): 206 to 301 s each on 16 vCPUs (AMD EPYC).", "melt and quench of the insulator on the channel with PET-MAD, 10 runs (318 atoms): 726 to 1,515 s each on 16 vCPUs (AMD EPYC, Intel Xeon).", "r²SCAN relaxation of the stack in our DFT code, 10 runs (408 atoms): 439 to 1,673 s each on 16 vCPUs (AMD EPYC, Intel Xeon)."]}